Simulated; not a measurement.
{"formula": "Y2MgRh3", "space_group": "P-3m1", "property": "orbital make-up of the electronic states", "method": {"name": "r²SCAN, with Löwdin's projections of the states", "program": "our DFT code", "known_error": "In our tests on 61 crystals, our DFT code and VASP agreed within 0.05 eV on a centre and 1 point on a share nine times in ten, but another choice of orbitals often changes a share by 10 to 60% of itself, and typically moves a centre by 0.1 eV, or by 0.3 for an early metal's d and 0.7 for a metal's p."}, "notes": ["Our DFT code projects the states on free atoms' orbitals, made orthogonal by Löwdin's method, and our own script averages over energy, so counts and shares are approximate.", "A shell's centre is the mean energy of the middle 80% of its filled states, over all its element's atoms, and its marks are the means around their 10% and 90% points. Its count includes its share of the bonds, so a formally empty shell has one too.", "Energies are from the Fermi level, and states are counted down to −12 eV, or −17 for Y 4d. A shell may have gaps between its marks, so its centre is a mean and needn't be a level. Weight in a distant band can pull a mark far out, and the centre too.", "Densities of states are of both spins, and are converged to about 5%, except beside narrow peaks and in dips. Those at the Fermi level are averaged over about 0.1 eV, so beside a steep edge they take in its tail.", "The rest of the states lies in shells that aren't named, such as most elements' outer s, or in no orbital, as between the atoms. Most metals' empty p shells aren't projected on, so their neighbours' counts and shares take in part of that weight.", "The d shell of Y is wide enough to take in part of the neighbours' states, so its weight in the filled states and at the Fermi level can be too high."], "structure": {"cell": {"a": 4.692, "c": 11.495}, "sites": [["Y", "1a", 0, 0, 0], ["Y", "1b", 0, 0, 0.5], ["Y", "2d", "1/3", "2/3", 0.1812], ["Mg", "2d", "1/3", "2/3", 0.6624], ["Rh", "2c", 0, 0, 0.2544], ["Rh", "2d", "1/3", "2/3", 0.4211], ["Rh", "2d", "1/3", "2/3", 0.9129]], "relaxed_in": "r²SCAN", "starting_structure": "a calculated one from the Alexandria database"}, "values": {"filled_shells": {"Y 4d": {"electrons_per_atom": 2.1, "centre_eV": -2.54, "lower_mark_eV": -3.8, "upper_mark_eV": -0.7}, "Rh 4d": {"electrons_per_atom": 8.5, "centre_eV": -2.21, "lower_mark_eV": -3.4, "upper_mark_eV": -1.2}}, "states_at_the_fermi_level_per_eV_per_atom": 0.3, "mean_states_per_eV_per_atom_in_ranges_from_the_fermi_level": {"−1.5 to 0 eV": 0.78, "−0.3 to 0 eV": 0.34, "0 to 0.3 eV": 0.28, "0 to 1.5 eV": 0.45}, "shares_at_the_fermi_level_percent": {"Y 4d": 34, "Rh 4d": 32, "the rest": 34}, "states_at_the_fermi_level_per_eV_per_atom_of_its_element": {"Y 4d": 0.31, "Rh 4d": 0.2}}, "ground_state": {"method": "r²SCAN", "program": "our DFT code", "energy_above_hull_meV_per_atom": 0, "magnetic_order": "none"}, "notes_on_the_results": {"notes": ["Within 1.5 eV of the Fermi level the density of states, per eV and atom and averaged over about 0.1 eV, is highest (2.22) at the lower end of that range. Within 1.5 eV of the Fermi level it is lowest (0.26) at +0.35 eV."]}, "run_times": {"this_property": ["Our DFT code, r²SCAN single point with density of states (12 atoms, 243 k-points, 1,536-point k-mesh for the density of states): 15 s on 16 vCPUs (AMD EPYC)."]}}